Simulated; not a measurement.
{"formula": "LuFe2O4", "space_group": "C2/m", "property": "the elastic constants, and the bulk, shear and Young's moduli, in a hybrid", "method": {"name": "small strains in a hybrid, starting from the crystal as relaxed in r²SCAN0", "program": "dft", "run_in": "r²SCAN0", "as_run": ["The DFT code strained the relaxed crystal in r²SCAN0. Its stresses aren't corrected for its coarse k-mesh, since we make no such correction for a magnetic insulator."], "in_general": "The crystal is strained slightly along each independent direction, in the hybrid that relaxed it and its own magnetic order. Each cell's atoms are relaxed on a coarse k-mesh, and r²SCAN's change of stress on a fine one corrects for that, except in a magnetic or correlated insulator, or where a strain nearly closes r²SCAN's gap. The moduli are Hill's means at 0 K. The DFT code relaxes the crystal and each strained cell's atoms, and gives the stresses. Our own scripts combine them and fit the constants."}, "notes": ["The DFT code strained the relaxed crystal in r²SCAN0. Its stresses aren't corrected for its coarse k-mesh, since we make no such correction for a magnetic insulator."], "caution": "Some of these results are doubtful; see the notes after them.", "values": {"bulk_modulus_in_GPa": null, "shear_modulus_in_GPa": null, "Young's_modulus_in_GPa": null}, "structure": {"cell": {"a": 5.851, "b": 3.474, "c": 8.503, "beta": 103.76}, "sites": [["Lu", "2a", 0, 0, 0], ["Fe", "4i", 0.1954, 0, 0.6365], ["O", "4i", 0.1485, 0, 0.3832], ["O", "4i", 0.2922, 0, 0.8745]], "relaxed_in": "r²SCAN0", "starting_structure": "a calculated one from the Materials Project"}, "notes_on_the_results": {"notes": ["Stiffness: a strain of about 1% moves atoms by up to 0.20 Å, too far for the stresses to be taken as linear in it, so there are no reliable elastic constants. The crystal is very soft along that motion, or unstable. Atoms of the site O1 move furthest, one of them roughly along a, under the strain ε₂ = −1%, ε₄ = +1.5% (x along a and y in the plane of a and b).", "A linear fit to the stresses all the same gives, in GPa, C₁₁ = 252, C₁₂ = 152, C₁₃ = 118, C₂₂ = 261, C₂₃ = 133, C₃₃ = 251, C₄₄ = 29.4, C₅₅ = 56.6, C₆₆ = 79.3, C₁₅ = −4.4, C₂₅ = −14.8, C₃₅ = −1.6, C₄₆ = 7.9 (atoms relaxed under strains of about 1%, x along a and y in the plane of a and b). Hill's mean of those gives a bulk modulus of 173 GPa and a shear modulus of 53.6 GPa. These numbers may be far off, and don't count as results."]}, "run_times": {"this_calculation": ["r²SCAN0 relaxation in a fixed cell for the elastic constants, 9 runs (28 atoms, 30 k-points, spin-polarised): from 85 s (6 steps) to 9.1 min (15 steps) on 32 vCPUs, summing to 37 min."]}}